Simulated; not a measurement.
{"formula": "Bi2Fe4O9", "space_group": "Pbam", "property": "refractive index and optical absorption", "method": {"name": "r²SCAN+U by independent particles, moved to HSE06's gap, without excitons, local fields, phonons or spin–orbit coupling", "program": "dft", "known_error": "We have no test on magnets, and in our tests on 54 other crystals with direct gaps over 1.2 eV, it missed the refractive index measured below the gap by 3% on average."}, "notes": ["In a magnet one shift for all transitions is crude, and those within an ion's own shell, which colour many such crystals, are missing. Its magnetic order, with its orbitals, has less symmetry than the given structure, and so adds to any difference between polarisations. Domains, or warmth, would average that part out. If p, d or f levels of Bi form a band edge, spin–orbit coupling mixes them, which can brighten a weak or forbidden transition, though not one that parity forbids.", "The onsets share the error of HSE06's gap. In our tests on 44 magnetic insulators of 3d metals, HSE06 missed the measured gap, mostly an edge of absorption, by 0.7 eV on average, and was usually too wide.", "The remaining notes are on the crystal's structure and ground state.", "A non-collinear magnetic order, of which none was calculated, may be lower.", "In our tests on oxides, the gap in r²SCAN with a U missed measured ones by 0.5 eV on average, and was about as often too wide as too narrow.", "r²SCAN+U can choose the wrong magnetic order, or give one to a crystal that really has none."], "caution": "The crystal's structure or ground state is in some doubt; see the notes after the results.", "values": {"refractive_index_at_long_wavelengths": 2.18, "electronic_permittivity": 4.75, "refractive_index_at_589_nm": 2.27, "refractive_index_at_589_nm_by_polarisation": {"along a": 2.29, "along b": 2.28, "along c": 2.23}, "birefringence_at_long_wavelengths": 0.05, "birefringence_at_589_nm": 0.057, "abbe_number": 17, "onset_of_direct_absorption_at_1_per_μm_eV": 3.72, "onset_above_band_gap_eV": 0.13, "onset_of_direct_absorption_at_10_per_μm_eV": 4.07, "direct_absorption_at_589_nm_per_μm": 0, "efficiency_of_an_ideal_solar_cell_0.5_μm_thick_by_direct_absorption_percent": 0.5}, "structure": {"cell": {"a": 8.034, "b": 8.462, "c": 6.036}, "sites": [["Bi", "4g", 0.1795, 0.3245, 0], ["Fe", "4e", 0, 0, 0.2592], ["Fe", "4h", 0.1474, 0.6638, 0.5], ["O", "2d", 0, 0.5, 0.5], ["O", "4g", 0.1504, 0.0692, 0], ["O", "4h", 0.1339, 0.0932, 0.5], ["O", "8i", 0.1304, 0.7939, 0.2415]], "relaxed_in": "r²SCAN+U (U = 2.5 eV on Fe)", "starting_structure": "a measured one from the Crystallography Open Database"}, "ground_state": {"method": "r²SCAN+U", "program": "dft", "energy_above_hull_meV_per_atom": 0, "magnetic_order": "antiferromagnetic"}, "notes_on_the_results": {"notes": ["Every transition is moved up by 0.99 eV, which makes the least direct gap 3.60 eV, as in HSE06. That is also its band gap, to within 0.02 eV.", "The transition across r²SCAN+U's least direct gap is weak: its Kane energy 2|p|²/m is 0.02 eV, as a mean over polarisations (0.02 along a, 0.00 along b and 0.05 along c). That is summed over the 3 transitions within about 0.03 eV of the lowest. The first transition at that point whose mean Kane energy is 1 eV or more lies 1.46 eV higher.", "The polarisations' onsets lie close together: their spread, from where one reaches 1 per μm to where all do, is 0.04 eV.", "Up to 11 eV, the mean ε₂, smoothed, has peaks of 5.8 at 5.3 eV and 6.7 at 6.8 eV.", "The remaining notes are on the crystal's structure and ground state.", "In its magnetic order, a distortion shifts atoms by up to 0.01 Å, which is averaged out in the structure that is given."]}, "run_times": {"this_property": ["HSE06 single point with band energies (60 atoms, 6 k-points, bands at 1 k-point, spin-polarised): 7.0 min on 32 vCPUs (AMD EPYC).", "r²SCAN+U single point with independent-particle optics, 2 runs (60 atoms, 54 k-points, spin-polarised): 9.1 min (1 k-point for the optics, 173 empty bands) and 2.7 h (256 empty bands) on 16 vCPUs (Intel Xeon).", "Together these used 49 vCPU-hours."]}}